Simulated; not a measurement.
{"film": "densified amorphous SiO₂", "guest": "Na", "method": "Plane-wave PAW DFT in our DFT code, at Γ, in fixed periodic cells with one added atom of the guest. Many starts were proposed by a learned potential, and r²SCAN found every structure here, with a cutoff of 330 eV, coarse grids and a held total spin. Energies are single points at those structures, with a free spin and the program's search for lower electronic states, in r²SCAN, r²SCAN+rVV10 and PBEsol at 570 eV, and in HSE06 and DD-PBE0 at 510 eV. (The cutoffs are smooth, and the program's warnings quote their upper ends, 10% higher.) Another method may prefer another site, spin or path than r²SCAN's. DD-PBE0 is PBE0 with 1/ε∞ of exact exchange, here 0.43. A full shell with a wide gap was tested for a magnetic state only in r²SCAN. There is no spin–orbit coupling, and no thermal or zero-point term. A cell's highest filled and lowest empty Kohn–Sham levels are given where they lie at the guest, shifted for its images, which can put them outside the gap.", "cells": "The film is modelled by 5 periodic cells, with no surface, which were chosen from 12 for a low energy and a wide gap. Each was built from chosen groups, with no dangling bond, by Wooten, Winer and Weaire's bond switching on our own rough springs, at a chosen 2.7 g/cm³, so its chemistry is assumed, and a deposited film has more defects. The learned potential PET-MAD-S 1.6 then relaxed each, with or without a brief anneal, and kept whichever of 40 or more local disturbances lowered it, and r²SCAN+rVV10 relaxed it to zero stress. This record uses 2 of them.", "check_against_measurements": "We found no measured energy of solution or charge level to check these against. Ten ions' bonds in silica, two silicate glasses and As₂Se₃ were a mean of 3.7% from those in X-ray absorption, and mostly too long, which missed our mark of 3%. The measured ions have compensating charges nearby, which these lack, and six are in a glass of another composition.", "known_errors": "Cells scatter by a median 0.14 eV, and in 10 trials another seed's first search moved the stablest energy by a mean of 0.15 eV (each about 6% of a typical one), and at worst by 0.65 eV. In cells four times as large, 9 energies at charge +1 moved by a mean of 0.02 eV (about 1%), 16 at +2 by 0.10 eV (2%), and 10 at higher charges by 0.25 eV (5%), and at worst by 0.53 eV. About a tenth of charged sites have a potential that is centred away from the guest, and can be further off. VASP's r²SCAN, at the same structures, differed from 21 energies of solution by a mean of 0.04 eV (1.5%). A search twice as hard found a site over 0.1 eV lower for 16 of 81 charges, and ended that much higher for 3. Real films have rarer and deeper sites, and other defects, than a few small cells do, and their density may differ.", "film_alone": {"atoms_in_a_cell": {"Si": 40, "O": 80}, "density_g_per_cm3": 2.57, "r²SCAN_permittivity_at_Γ_as_a_median_of_three_cells": {"static": 4.32, "optical": 2.33}, "gap_at_Γ_eV": {"r²SCAN": 6.37, "r²SCAN+rVV10": 6.26, "PBEsol": 5.62, "HSE06": 7.54, "DD-PBE0": 10.23}}, "definitions": "An energy of solution is that of moving one atom from its own crystal (bcc Na, relaxed in each semilocal method on a dense mesh), or from the vacuum, to the lowest site found in a cell. Any electrons go to or from the middle of that method's gap. A real contact sets another Fermi level, and each eV higher adds the charge × 1 eV, so a negative energy needn't mean that the metal dissolves. A charge is the whole cell's, and needn't be the guest's oxidation state. Its images are corrected by Kumagai and Oba's scheme. Charges from 0 to +1 were tried. A learned potential relaxed over 100 starts in a cell, in its voids and its bonds, and at each charge r²SCAN relaxed the lowest few and some others. The guest replaces no atom, so a slow reaction with the film could end lower. A charge has values only if r²SCAN leaves no loose electron, hole or spin in the film in at least half of the cells, though the film's own bonds may take up or give a pair of electrons. A level under 0 or over the gap lies in a band. Two of the film's atoms count as bonded up to 0.33 Å over their covalent radii's sum, unless both are Si, Ge, B or P and they share two or more N, O or C neighbours. A bond is listed as broken or made only if their distance also changes by over 0.5 Å, and a metal's contacts with metals, Si or Ge aren't listed.", "stablest_charge_at_mid-gap": {"r²SCAN": "+1", "r²SCAN+rVV10": "+1", "PBEsol": "+1", "HSE06": "+1", "DD-PBE0": "+1"}, "its_mean_energy_of_solution_eV": {"from_its_crystal": {"r²SCAN": -1.93, "r²SCAN+rVV10": -2.08, "PBEsol": -1.79}, "from_the_free_atom": {"r²SCAN": -3.0, "r²SCAN+rVV10": -3.21, "PBEsol": -2.94, "HSE06": -3.05, "DD-PBE0": -3.36}}, "references'_moments_μB": {"the_free_atom": 1.0}, "methods_agree_on": {"the_sign_from_its_crystal": true, "the_sign_from_the_free_atom": true}, "by_charge": {"+1": {"mean_from_its_crystal_eV": {"r²SCAN": -1.93, "r²SCAN+rVV10": -2.08, "PBEsol": -1.79}, "mean_from_the_free_atom_eV": {"r²SCAN": -3.0, "r²SCAN+rVV10": -3.21, "PBEsol": -2.94, "HSE06": -3.05, "DD-PBE0": -3.36}, "r²SCAN_lowest_sites": {"cell 1": {"from_its_crystal_eV": -1.85, "charge_correction_in_that_eV": 0.39, "film's_bonds_changed": "none", "neighbours_Å": "O 2.45, O 2.48, O 2.49, O 2.55, O 2.55, O 2.67", "guest's_Bader_charge_e": 0.91, "cell's_moment_μB": 0, "atoms_within_3.6_Å_of_the_guest_xyz": "O -1.74 -1.64 0.54; O 1.24 -2.10 -0.47; O -0.63 1.43 1.95; O 2.41 0.64 0.50; O -0.30 -0.60 -2.46; O 1.34 1.17 -1.99; O 0.30 -2.17 1.95; Si 2.69 0.89 -1.12; Si -1.31 -1.97 2.07; Si 0.52 0.56 -3.28; Si 1.06 -3.10 0.84; O -2.75 -1.10 -1.76; Si -3.15 -1.42 -0.24; Si -0.91 3.00 1.50; O -1.96 2.90 0.27; O -1.68 -0.72 3.01; Si 2.39 -2.02 -1.62; O 3.14 -0.58 -1.64"}, "cell 2": {"from_its_crystal_eV": -2.0, "charge_correction_in_that_eV": 0.39, "film's_bonds_changed": "none", "neighbours_Å": "O 2.35, O 2.44, O 2.45, O 2.47, O 2.47, O 2.64", "guest's_Bader_charge_e": 0.91, "cell's_moment_μB": 0, "atoms_within_3.6_Å_of_the_guest_xyz": "O -1.64 -1.51 0.76; O -2.27 0.33 -0.80; O -0.28 0.30 2.42; O 2.02 -0.17 1.40; O 0.50 0.41 -2.38; O 0.37 2.49 -0.80; Si 1.29 0.48 2.69; Si -2.91 -1.02 -0.14; Si 1.01 1.98 -2.23; O 3.10 -0.40 -0.91; O 0.55 -2.29 -2.33; Si 0.12 -0.98 -3.19; Si 3.29 -0.89 0.64"}}}}, "charges_with_no_value": {"0": "In r²SCAN an electron lies in the film, away from the guest, in most or all of the cells."}, "run_times": ["the guest's starting places, by geometry alone, 2 runs: 13 s each on 4 vCPUs (AMD EPYC).", "relaxations with a learned potential, and not DFT, 8 runs (121 atoms): 6 to 35 s each on one shared H100.", "relaxations at each charge, in r²SCAN at the searches' cutoff, in our DFT code, 2 runs (121 atoms): 249 to 538 s each on 8 vCPUs (AMD EPYC).", "single points in r²SCAN, then r²SCAN+rVV10, then PBEsol, with the search for lower states, in our DFT code, 4 runs (120 to 121 atoms): 51 to 230 s each on 8 vCPUs (AMD EPYC, Intel Xeon).", "single points in HSE06, then DD-PBE0, with the search for lower states, in our DFT code, 2 runs (120 atoms): 13 to 21 s each on one H200.", "single points in HSE06, then DD-PBE0, with the search for lower states, in our DFT code, 2 runs (121 atoms): 199 to 328 s each on 16 vCPUs (AMD EPYC, AMD EPYC 9755).", "relaxations of the film with the guest taken out, in r²SCAN at the searches' cutoff, in our DFT code, 2 runs (120 atoms): 44 to 62 s each on 4 vCPUs (Intel Xeon).", "the free atom in r²SCAN, in our DFT code (1 atoms): 24 s on 8 vCPUs (AMD EPYC).", "the free atom in r²SCAN+rVV10, in our DFT code (1 atoms): 30 s on 8 vCPUs (AMD EPYC).", "the free atom in PBEsol, in our DFT code (1 atoms): 10 s on 8 vCPUs (AMD EPYC).", "the free atom in HSE06, in our DFT code (1 atoms): 23 s on 8 vCPUs (AMD EPYC).", "the free atom in DD-PBE0, in our DFT code (1 atoms): 55 s on 8 vCPUs (AMD EPYC).", "the guest's own crystal, relaxed in r²SCAN, in our DFT code (1 atoms): 10 s on 8 vCPUs (AMD EPYC).", "the guest's own crystal, relaxed in r²SCAN+rVV10, in our DFT code (1 atoms): 10 s on 8 vCPUs (AMD EPYC).", "the guest's own crystal, relaxed in PBEsol, in our DFT code (1 atoms): 8 s on 8 vCPUs (AMD EPYC)."]}